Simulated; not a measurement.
{"formula": "RbPaS3", "space_group": "Pm-3m", "property": "point defect", "of": {"defect": "interstitial Rb"}, "method": {"name": "r²SCAN+rVV10 supercell at one k-point, searched from several starting structures in PBEsol, corrected for its size, and set against HSE06's band edges", "program": "VASP 6.6.1, with our DFT code for the band edges and the permittivity, and pydefect 0.10.1 for the correction"}, "notes": ["Charges from +1 to −1 were calculated, in a supercell of 50 atoms whose images lie 11.7 Å apart. There, at one mean-value k-point, away from Γ, VASP relaxed seven defect structures with PBEsol, and then, with r²SCAN+rVV10, the best at each charge that the defect held. A relaxation stops, often at its first step in the second functional, once it is predicted to gain under 4 meV more in the first or 8 meV in the second, and that gain is counted. One that runs out of steps may have up to 50 meV left. The size correction (after Kumagai and Oba) uses a static permittivity of 26.", "Only its likeliest places were calculated, so a lower one may have been missed. Only the nearest neighbours are listed, so longer bonds may be left out.", "The remaining notes are on the crystal's structure and ground state.", "Few compounds of Pa have been made, so a missing competing phase is likelier than usual.", "The gap in r²SCAN+rVV10 is typically 20 to 30% too narrow, by our tests.", "With spin–orbit coupling a gap in r²SCAN+rVV10 is usually too narrow, so it needn't be nearer the real one than the gap without."], "caution": "Some of these results are doubtful; see the notes after them.", "values": {"host_band_gap_eV": 2.12, "stable_charges": [1, 0], "further_charges_may_be_stable": true, "transition_levels": [{"charges": "+1/0", "above_valence_band_eV": 1.72, "below_conduction_band_eV": 0.4, "kind": "electron localised at the defect"}], "formation_energy_with_fermi_level_at_valence_band_top_eV": {"+1": 0.36, "0": 2.09}, "formation_energy_with_fermi_level_in_mid_gap_eV": 1.43, "growth_for_these_energies": {"favours_the_defect": "most", "chemical_potentials_from_elements_at_0_K_eV": {"Rb": -1.64}, "in_equilibrium_with": ["solid Rb₃PaS₄ (structure by analogy)", "solid Rb₂Pa₂S₅ from Alexandria"]}, "opposite_growth": {"chemical_potentials_from_elements_at_0_K_eV": {"Rb": -2.8}, "in_equilibrium_with": ["elemental S", "solid Pa₂S₅ from Alexandria"], "adds_to_formation_energy_eV": 1.16}, "unpaired_electrons": {"+1": 0, "0": 1}, "capture_of_a_carrier": {"charge_before": 0, "captures": "hole", "zero_phonon_line_eV": 1.72, "relaxation_energy_eV": 0.38, "mean_phonon_energy_meV": 49, "huang_rhys_factor": 7.7, "classical_barrier_to_nonradiative_capture_eV": 1.21, "emission_peak_if_radiative_eV": 1.35, "emission_width_at_300_K_eV": 0.37}}, "structure": {"cell": {"a": 5.238}, "sites": [["Rb", "1a", 0, 0, 0], ["Pa", "1b", 0.5, 0.5, 0.5], ["S", "3c", 0, 0.5, 0.5]], "relaxed_in": "r²SCAN+rVV10", "starting_structure": "a calculated one from the Open Quantum Materials Database"}, "ground_state": {"method": "r²SCAN+rVV10", "program": "our DFT code", "energy_above_hull_meV_per_atom": 0, "magnetic_order": "none"}, "notes_on_the_results": {"notes": ["Aligned by the mean electrostatic potential, HSE06's valence-band top lies 0.27 eV below r²SCAN+rVV10's, and its conduction-band bottom 0.33 eV above r²SCAN+rVV10's, whose gap is 1.52 eV with the supercell's settings. These values leave out spin–orbit coupling, which narrows the ground state's gap by 0.28 eV. Unless it is said below, a deep level stays put while those edges move, so its depth changes by that edge's shift.", "At the level (+1/0) the electron is localised on a single Pa (one with 6 S neighbours). Its energy is taken from the orbital that it fills, in the distorted cell with that orbital empty, since r²SCAN would spread it out, and moves with the conduction-band bottom from r²SCAN to HSE06. It isn't known whether the defect can turn negative, since no starting structure put a second electron into the first one's distortion.", "At a charge of +1, it has 1 Rb at 2.93 Å and 4 S at 3.11 Å, and one Rb atom has moved 1.5 Å away from it. At a charge of 0 the defect has the localised electron. 99% of its orbital is on one Pa. The Pa's 6 bonds to S, of 2.60 to 2.67 Å, lengthen by 0.06 Å.", "From its element at 0 K, whatever else that would form, it costs 1.64 eV less.", "At a charge of 0 the defect can capture a hole from the valence-band top, which frees 1.72 eV. The atoms then move, by 1.6 amu^½ Å in mass-weighted distance, and give 0.38 eV to phonons, so the emission peaks at 1.35 eV. Of that relaxation, 0.15 eV is the correction for the cell's size, mostly for the ions' polarisation beyond it. The motion and its forces are only those within the cell. By the forces that set off that motion, the phonons' mean energy is 49 meV, and so the Huang–Rhys factor is 7.7. That makes the band 0.32 eV wide at half its height in the cold, and 0.37 eV at 300 K. The two states' parabolas cross 1.2 eV up, which is the classical barrier to capture without light. Any error in HSE06's gap passes into these energies. Stiff modes rule the phonons' mean energy, so the Huang–Rhys factor is a lower bound. In our tests in GaN, this method's emission peaks were 0.15 to 0.9 eV too low.", "Much of the conduction-band bottom lies on Pa, whose 5f levels r²SCAN+rVV10 misplaces, so the defect's levels are less sure than usual.", "By this method an electron also traps itself in the perfect crystal, by 0.21 eV, so no more than the rest of its depth binds it to the defect."], "on_the_method": {"known_error": "This sort of defect wasn't checked systematically, but donors' levels deeper than 0.1 eV were 0.4 eV from measured ones on average, and anion vacancies' 0.6 eV; formation energies were 0.5 eV off for Schottky and Frenkel pairs, nearly all in halides, and a like calculation of neutral oxygen vacancies was 0.8 eV off."}}, "run_times": {"this_property": ["Our DFT code, r²SCAN single point, 2 runs (5 atoms): 4 s (54 k-points) and 6 s (256 k-points) on 4 vCPUs (AMD EPYC).", "Our DFT code, r²SCAN single point with band energies, 3 runs (5 atoms): from 4 s (54 k-points, bands at 9 k-points) to 6 s (128 k-points, bands at 4 k-points) on 4 vCPUs, summing to 16 s.", "Our DFT code, HSE06 single point (5 atoms, 54 k-points): 8 s on 16 vCPUs (Intel Xeon).", "Our DFT code, r²SCAN DFPT Γ-point phonons, permittivity and Born charges with their ground state (5 atoms, 5×5×5 k-mesh, 6×6×6 k-mesh for the field's response in a reduced basis, 10×10×10 k-mesh for the sum of the electric susceptibility): 2.3 min on 4 vCPUs (Intel Xeon).", "pydefect, finite-size charge corrections, 13 runs: 1 to 3 s each on 4 vCPUs (AMD EPYC), summing to 30 s.", "Its runs, timed or not, include those on the perfect crystal, and any on an element, but not those behind its hull of competing phases."]}}